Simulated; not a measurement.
{"formula": "Co5CuAl6", "space_group": "Cmmm", "property": "relaxed structure and formation energy", "method": {"name": "r²SCAN", "program": "dft", "known_error": "On magnetic metals in our tests, it missed measured formation enthalpies by 0.08 eV per atom and volumes by 2% on average. Its competing phases and elements may have used any of our builds. Put on one zero, their energies agreed within 0.13 meV per atom in nine of ten, but about one magnetic run in fifty ended in another state."}, "notes": ["A learned potential took the relaxation's first steps, and DFT finished it. No distortion of lower symmetry was looked for, except any that an order of spins or orbitals brings, so the crystal may be unstable against one.", "The hull is built from a list of measured and predicted phases of these elements, in the same method. Most of those were relaxed by a learned potential and then loosely by DFT, which in a few left the potential's cell as it was.", "In our tests the cohesive energies of 22 transition metals missed by 0.4 eV per atom on average, and a compound carries its elements' errors in proportion.", "The states at the Fermi level are averaged over about 0.1 eV.", "A label such as Co1 counts that element's sites, in the structure's order.", "The formation energy is relative to ferromagnetic fcc Co (lower in r²SCAN than its usual form), fcc Cu and fcc Al.", "Our list of phases has no other structure of this formula, so none was compared.", "r²SCAN puts the magnetic metals Cr, Fe and Co too low in energy beside many of their compounds, so one that has been made can seem unstable, most of all where that element is among its competing phases. In our tests, the formation energies of CoSb, Co₂P, Zr₂Co, HfCo₂, FeGe, FeSi and Cr₃Si lay about 0.1 to 0.2 eV per atom above measured ones, but those of Pt's alloys with Cr or Fe (CrPt₃, FePt, FePt₃ and Fe₃Pt) lay about as far below.", "r²SCAN can give a metal moments that are too large, or that the real one lacks, and can choose the wrong order."], "caution": "Some of these results are doubtful; see the notes after them.", "structure": {"cell": {"a": 4.077, "b": 12.239, "c": 5.639}, "sites": [["Co", "2a", 0, 0, 0], ["Co", "4i", 0, 0.3344, 0], ["Co", "4j", 0, 0.3355, 0.5], ["Cu", "2d", 0, 0, 0.5], ["Al", "4l", 0, 0.5, 0.2403], ["Al", "8n", 0, 0.1701, 0.2448]], "relaxed_in": "r²SCAN", "before_relaxation": {"source": "a calculated one from the Alexandria database", "space_group": "Cmmm", "cell": {"a": 4.091, "b": 12.3, "c": 5.681}, "sites": [["Co", "2a", 0, 0, 0], ["Co", "4i", 0, 0.3353, 0], ["Co", "4j", 0, 0.3346, 0.5], ["Cu", "2d", 0, 0, 0.5], ["Al", "4l", 0, 0.5, 0.2442], ["Al", "8n", 0, 0.1701, 0.2471]]}}, "values": {"formation_energy_eV_per_atom": -0.476, "energy_above_hull_meV_per_atom": 17, "cohesive_energy_eV_per_atom": 4.57, "band_gap_eV": 0.0, "states_at_fermi_level_per_eV_per_atom": 0.3, "unenhanced_sommerfeld_coefficient_mJ_per_K2_per_mol_of_atoms": 0.7, "density_g_per_cm3": 6.14, "volume_Å3_per_atom": 11.72, "magnetic_order": "ferrimagnetic", "kind_of_order_is_decided_in_this_method": false, "net_moment_μB_per_formula_unit": 0.05, "dimensions_of_bonding": 3, "is_polar": false, "nearest_neighbours_Å": {"Co–Al": 2.44, "Cu–Al": 2.51}, "neighbours": {"Co1": "8 Al (4 at 2.45 and 4 at 2.50 Å), 2 Cu at 2.82 Å and 4 Co at 2.87 Å", "Co2": "8 Al (4 at 2.44 and 4 at 2.46 Å) and 6 Co (2 at 2.82, 2 at 2.87 and 2 at 2.90 Å)", "Co3": "8 Al (2 at 2.48, 2 at 2.49 and 4 at 2.50 Å), 4 Co (2 at 2.82 and 2 at 2.92 Å) and 2 Cu at 2.87 Å", "Cu": "8 Al (4 at 2.51 and 4 at 2.53 Å) and 6 Co (2 at 2.82 and 4 at 2.87 Å)", "Al1": "6 Co (2 at 2.44, 2 at 2.45 and 2 at 2.49 Å), 2 Cu at 2.51 Å and 6 Al (1 at 2.71, 4 at 2.91 and 1 at 2.93 Å)", "Al2": "7 Co at 2.44 to 2.50 Å, 1 Cu at 2.53 Å and 6 Al at 2.76 to 2.91 Å"}, "lowest_mixture_of_other_formulas": [{"formula": "CoAl", "space_group": "Pm-3m", "share_of_atoms": 0.667, "formation_energy_eV_per_atom": -0.537, "structure_is_from": "the Materials Project"}, {"formula": "CoCuAl2", "space_group": "P4/mmm", "share_of_atoms": 0.333, "formation_energy_eV_per_atom": -0.402, "structure_is_from": "Alexandria"}], "energy_above_that_mixture_meV_per_atom": 17}, "notes_on_the_results": {"notes": ["The relaxed crystal is itself among the listed phases, one from Alexandria.", "The magnetic order is undecided, since the lowest states are too close to rank with confidence."]}, "run_times": {"relaxation_and_ground_state": ["The learned potential PET-OMat, first guess at the structure, which DFT may not use (12 atoms): 12 s on 4 vCPUs (AMD EPYC).", "r²SCAN single point, 3 runs (12 atoms): from 13 s to 20 s (both of those: 72 k-points, spin-polarised) on 4 vCPUs (AMD EPYC), summing to 47 s.", "r²SCAN single point, 31 runs (spin-polarised): from 5 s (12 atoms, 320 k-points, light settings) to 78 s (24 atoms, 192 k-points, light settings) on 16 vCPUs, summing to 13 min.", "r²SCAN relaxation, 8 runs (spin-polarised): from 16 s (12 atoms, 270 k-points, 6 steps) to 86 s (24 atoms, 162 k-points, 7 steps) on 16 vCPUs (AMD EPYC), summing to 5.5 min.", "r²SCAN single point, 8 runs (spin-polarised, light settings): from 30 s (12 atoms, 320 k-points) to 2.5 min (24 atoms, 160 k-points) on 16 vCPUs (AMD EPYC), summing to 7.6 min.", "r²SCAN single point with band energies (12 atoms, 576 k-points, bands at 261 k-points, spin-polarised): 32 s on 16 vCPUs (AMD EPYC).", "Together these used 7.2 vCPU-hours."]}}